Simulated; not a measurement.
{"formula": "TiNBr", "space_group": "Pmmn", "property": "point defect", "of": {"defect": "S on N's site"}, "method": {"name": "HSE06 supercell at one k-point, with the atoms held where r²SCAN+rVV10 left them after a search in PBEsol, and corrected for its size", "program": "VASP 6.6.1, with our DFT code for the band gap and the permittivities, and pydefect 0.10.1 for the correction"}, "notes": ["Charges from +1 to −1 were calculated, in a supercell of 48 atoms whose images lie 10.3 Å apart. There, at one mean-value k-point, away from Γ, VASP relaxed nine defect structures with PBEsol, and then, with r²SCAN+rVV10, the best at each charge that the defect held. A relaxation stops, often at its first step in the second functional, once it is predicted to gain under 4 meV more in the first or 8 meV in the second, and that gain is counted. One that runs out of steps may have up to 50 meV left. The size correction (after Kumagai and Oba) uses a static permittivity of 5 to 78 by axis.", "Only the nearest neighbours are listed, so longer bonds may be left out.", "A shallow level's depth isn't the hybrid's own, since the model takes its mass and permittivity from the study in r²SCAN."], "caution": "Some of these results are doubtful; see the notes after them.", "structure": {"origin_choice": 2, "cell": {"a": 3.354, "b": 3.913, "c": 8.333}, "sites": [["Ti", "2a", 0.25, 0.25, 0.0903], ["N", "2b", 0.25, 0.75, 0.041], ["Br", "2b", 0.25, 0.75, 0.6718]], "relaxed_in": "r²SCAN+rVV10", "starting_structure": "a measured one from the Crystallography Open Database"}, "values": {"host_band_gap_eV": 1.6, "stable_charges": [1, 0], "further_charges_may_be_stable": true, "transition_levels": [{"charges": "+1/0", "above_valence_band_eV": 1.59, "below_conduction_band_eV": 0.01, "kind": "shallow donor"}]}, "ground_state": {"method": "r²SCAN+rVV10", "program": "our DFT code", "energy_above_hull_meV_per_atom": 0, "magnetic_order": "none"}, "notes_on_the_results": {"notes": ["VASP then ran HSE06 on two of the defect's structures and on the perfect cell, with the atoms held. Those are the states that were stable in r²SCAN or might become so, and the hybrid hasn't tested any other charge. The valence-band top is the perfect cell's highest level, moved by r²SCAN's step from its k-point to the true top, and the gap of 1.6 eV is HSE06's by our DFT code.", "As the Fermi level rises through the gap, the defect's charge goes from +1 to 0. (+1/0) is shallow: no deeper state of its electron was found, and a hydrogen-like model with a calculated band mass of 0.4 free-electron masses binds it by roughly 0.01 eV. No negative state was found to be stable in the gap.", "Counting from the valence-band top, the study from r²SCAN+rVV10's energies, in the same gap, has (+1/0) shallow, about 0.01 eV from the conduction-band bottom by a hydrogen-like model.", "At a charge of +1, it has 4 Ti at 2.29 to 2.51 Å, where N had 4 Ti at 2.00 Å, and lies 0.8 Å off the site.", "In HSE06 some of the charge is in a band at a charge of 0, so that state is left out.", "At a charge of −1 the extra electrons spread widely from each of the search's usual starting structures that settled in PBEsol, whose conduction band lies too low. So three distorted starting structures were relaxed again at a k-point where that band lies 0.66 eV higher. None gave a settled structure with those electrons localised in the gap. A DX centre isn't ruled out.", "These further numbers aren't settled. A state at a charge of 0 isn't counted, since some of the charge is in a band. If it is counted, then by HSE06's own states, at +1 and 0, (+1/0) lies 0.09 eV inside the conduction band. The energy of so spread an electron depends on the cell. At its one k-point, the perfect crystal's lowest empty level lies 0.44 eV above the conduction-band bottom, and the electron gains up to 0.15 eV by exchange with itself.", "The remaining notes are on the crystal's structure and ground state.", "At its size, the gap in r²SCAN+rVV10 is typically 20 to 40% too narrow, by our tests, and can be under half the real one."], "on_the_method": {"known_error": "Twenty donors' levels were 0.13 eV from measured ones on average, but the eight deeper than 0.1 eV were 0.3 off and the worst 1.2."}}, "run_times": {"this_property": ["Our DFT code, r²SCAN single point, 2 runs (6 atoms): 5 s (336 k-points) and 7 s (80 k-points) on 4 vCPUs.", "Our DFT code, r²SCAN single point with band energies, 2 runs (6 atoms, 210 k-points): 4 s (bands at 12 k-points) and 13 s (bands at 219 k-points) on 4 vCPUs.", "Our DFT code, HSE06 single point (6 atoms, 128 k-points): 12 s on 16 vCPUs (Intel Xeon).", "Our DFT code, r²SCAN single point with band energies (6 atoms, 216 k-points, bands at 4 k-points): 7 s on 4 vCPUs (Intel Xeon).", "Our DFT code, r²SCAN DFPT Γ-point phonons, permittivity and Born charges with their ground state (6 atoms, 210 k-points, 1,666-point k-mesh for the density and further k-points of its own for the field's response): 2.3 min on 16 vCPUs (Intel Xeon).", "pydefect, finite-size charge corrections, 9 runs: 2 to 3 s each on 4 vCPUs, summing to 23 s.", "Its runs, timed or not, include those on the perfect crystal, and the semilocal search for the defect's structures."]}}